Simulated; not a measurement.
{"formula": "ZnSiF6", "space_group": "R-3", "property": "spin–orbit splittings at the band edges", "method": {"name": "r²SCAN with spin–orbit coupling", "program": "dft", "known_error": "In our tests on 11 semiconductors with no atom heavier than tellurium, r²SCAN's split-off energies were typically 5% under the measured ones (in Carrier and Wei, arXiv:cond-mat/0403409), while its gaps are usually too narrow, and its spin splittings have had only one test against measurement (Sakano et al., arXiv:1205.3005)."}, "notes": ["The bands, and so the gap, were made self-consistent with spin–orbit coupling, with no atom moved.", "The crystal has an inversion, which with time reversal keeps every level twofold, so no band's spins are split.", "Coordinates of k are in the reciprocal axes of the conventional cell.", "The remaining notes are on the crystal's structure and ground state.", "The gap of a halide in r²SCAN is typically 25 to 35% too narrow, by our tests."], "structure": {"cell": {"a": 4.873, "c": 12.89}, "sites": [["Zn", "3a", 0, 0, 0], ["Si", "3b", 0, 0, 0.5], ["F", "18f", 0.0342, 0.4015, 0.2424]], "relaxed_in": "r²SCAN", "starting_structure": "a calculated one, made by putting other elements into a structure from the Materials Project or the Crystallography Open Database and relaxing it with the learned potential PET-OMat"}, "values": {"r²SCAN_gap_without_the_coupling_eV": 6.86, "r²SCAN_gap_with_the_coupling_eV": 6.86, "valence_top_at": "zone-boundary point k = (0, 0.5, 1)", "conduction_bottom_at": "Γ", "valence_spin_splitting_meV": 0, "valence_spin_splitting_coefficient_α_eV_Å": 0, "conduction_spin_splitting_meV": 0, "conduction_spin_splitting_coefficient_α_eV_Å": 0}, "ground_state": {"method": "r²SCAN", "program": "dft", "energy_above_hull_meV_per_atom": 0, "magnetic_order": "none"}, "notes_on_the_results": {"notes": ["Without the coupling, neither edge is a threefold level that lies clear of the other bands, so no split-off energy is given."]}, "run_times": {"this_property": ["r²SCAN+SOC single point with band energies (8 atoms, 100 k-points, with a search for the band edges over many further k-points): 6 s on 16 vCPUs (AMD EPYC)."]}}